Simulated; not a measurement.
{"formula": "Cu3Ag", "space_group": "Pm-3m", "property": "plasma frequency and Fermi velocity", "method": {"name": "r²SCAN", "program": "The DFT code and BoltzTraP2 26.3.1", "known_error": "In our tests on 28 metals, its plasma frequencies missed the measured ones by 13% in the median and were mostly too high, most of all in the magnets Fe and FeSn, at 1.7 and 2.6 times the measured."}, "notes": ["BoltzTraP2 interpolated the bands from 344 irreducible k-points. The sums over the Fermi surface are at 300 K, without spin–orbit coupling. The plasma frequency is Drude's, unscreened. All electrons are taken to have one mean free path λ, which isn't calculated. Correlations that make electrons heavier are left out."], "caution": "The crystal's structure or ground state is in some doubt; see the notes after the results.", "structure": {"cell": {"a": 3.727}, "sites": [["Cu", "3c", 0, 0.5, 0.5], ["Ag", "1a", 0, 0, 0]], "relaxed_in": "r²SCAN", "starting_structure": "an ordered model of a disordered alloy, made by putting other elements into a structure from the Materials Project or the Crystallography Open Database and relaxing it with the learned potential PET-OMat"}, "values": {"plasma_frequency_eV": 8.52, "rms_fermi_velocity_1e5_m_per_s": 11.4, "resistivity_times_mean_free_path_1e-16_ohm_m2": 8.02}, "ground_state": {"method": "r²SCAN", "program": "dft", "energy_above_hull_meV_per_atom": 101, "magnetic_order": "none"}, "notes_on_the_results": {"notes": ["The remaining notes are on the crystal's structure and ground state.", "Another structure of this formula, one from OQMD in space group P4/nmm, lies 43 meV per atom below the crystal."]}, "run_times": {"this_property": ["r²SCAN single point with band energies, 5 runs (4 atoms, 864 k-points): from 5 s (bands at 60 k-points) to 8 s (bands at 320 k-points) on 4 vCPUs (AMD EPYC), summing to 36 s.", "BoltzTraP2, band interpolation and Boltzmann transport, 3 runs (4 atoms, 4 bands): from 8 s (146 irreducible k-points) to 10 s (60 irreducible k-points) on 4 vCPUs (AMD EPYC), summing to 27 s.", "Together these used 4.2 vCPU-minutes."]}}